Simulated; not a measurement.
{"formula": "SrZrTeO6", "space_group": "P312", "property": "piezoelectric response", "method": {"name": "r²SCAN, from the Berry phases and stresses of strained cells, the Born charges and the vibrations at Γ, at 0 K", "program": "dft", "known_error": "In our tests of r²SCAN on three crystals like wurtzite, d₃₃ was 2 to 20% from the measured one, and a soft crystal's coefficients, or those whose electrons' and atoms' parts largely cancel, can be much further off."}, "notes": ["The coefficients are the independent ones of one domain, in Voigt's notation, with x along a and y in the plane of a and b. e is for a held strain, and d for a free crystal. Both change sign in the inverted crystal.", "The values leave out spin–orbit coupling.", "The remaining notes are on the crystal's structure and ground state.", "The gap in r²SCAN is typically 20 to 30% too narrow, by our tests."], "structure": {"cell": {"a": 5.414, "c": 5.272}, "sites": [["Sr", "1a", 0, 0, 0], ["Zr", "1d", "1/3", "2/3", 0.5], ["Te", "1f", "2/3", "1/3", 0.5], ["O", "6l", 0.3885, 0.0238, 0.7062]], "relaxed_in": "r²SCAN", "starting_structure": "a calculated one, made by putting other elements into a structure from the Materials Project or the Crystallography Open Database and relaxing it with the learned potential PET-OMat"}, "values": {"largest_longitudinal_e_C_per_m2": 0.21, "largest_longitudinal_d_pC_per_N": 2.3, "largest_shear_d_pC_per_N": 4.8, "size_of_hydrostatic_d_pC_per_N": 0.0, "largest_longitudinal_g_mV_m_per_N": 20.8, "largest_thickness_coupling_k2_percent": 0.2, "largest_shear_thickness_coupling_k2_percent": 0.8, "largest_clamped_film_e31f_C_per_m2": 0.32, "largest_harvesting_figure_GPa": 0.97, "e_C_per_m2": {"e14": 0.03, "e22": 0.21}, "d_pC_per_N": {"d14": 2.3, "d22": 2.3}, "elastic_constants_GPa": {"C11": 219, "C12": 113, "C13": 52.1, "C33": 94.8, "C44": 38.8, "C15": -13.3}}, "ground_state": {"method": "r²SCAN", "program": "dft", "energy_above_hull_meV_per_atom": 25, "magnetic_order": "none"}, "notes_on_the_results": {"notes": ["The longitudinal e is largest in size along the lattice's [1 −1 0], at +0.21 C/m². Of that, −0.05 comes from the electrons with the atoms held, and +0.26 from the atoms' shifts, to which the vibration at 285 cm⁻¹ (53% Zr and 40% O, by kinetic energy) gives +0.60.", "A plate's most nearly longitudinal thickness vibration has a coupling k² of up to 0.2%, with the plate's normal along the lattice's [1 −1 0]. Along it, the static permittivity with the cell held is 12.2, and the stiffness against stretching is 219 GPa. A shear thickness vibration's k² is up to 0.8%, with the normal along (x, y, z) = (−0.97, 0.00, 0.26). Its motion is along (x, y, z) = (0.00, 1.00, 0.00), with an e of 0.20 C/m² in size and a stiffness at zero field of 45.4 GPa. The static permittivity along that normal is 12.0.", "In a film that its substrate holds in the plane, the transverse coefficient e₃₁,f, which is the charge on its faces for a stretch in the plane, is up to 0.32 C/m² in size, with the film's normal along the lattice's [1 −1 0]. With that normal, e₃₁,f is −0.32 C/m² for a stretch along (x, y, z) = (0.49, 0.86, −0.15), against −0.04 for one across that. Of the −0.32, +0.07 comes from the electrons with the atoms held, and −0.39 from the atoms' shifts, to which the vibration at 285 cm⁻¹ (53% Zr and 40% O, by kinetic energy) gives −0.85. The harvesting figure e₃₁,f²/ε is up to 0.97 GPa, with the normal along the lattice's [1 −1 0], where the film's relative permittivity is 12.2.", "In size, the largest longitudinal d is 2.3 pC/N, along the lattice's [1 −1 0]. The largest voltage coefficient g of a plate with electrodes on its faces, which is d over the free crystal's permittivity, both along its normal, is 20.8 mV m/N, along the lattice's [1 −1 0]. The largest shear coefficient of any cut is 4.8 pC/N in size, with the field along (x, y, z) = (−0.97, 0.00, 0.23), and the shear in a plane that contains the field. The crystal isn't polar, so an equal pressure on all sides gives no polarisation."]}, "run_times": {"this_property": ["r²SCAN DFPT Γ-point phonons, permittivity and Born charges with their ground state (9 atoms, 81 k-points, further k-points of its own for the field's response): 53 s on 4 vCPUs (Intel Xeon Platinum 8259CL).", "r²SCAN single point with Berry-phase polarisation, 5 runs (9 atoms, 5×5×5 k-mesh): 7 to 10 s each on 4 vCPUs, summing to 44 s.", "Together these used 6.5 vCPU-minutes."]}}